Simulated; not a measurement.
{"formula": "Mg", "space_group": "P6_3/mmc", "property": "formation and cohesive energy", "units": {"cohesive energy": "eV per atom"}, "notes": ["The measured volume is a single paper's, mostly at room temperature, and other papers' can differ from it by 1 or 2%.", "These energies are for 0 K, without zero-point motion, and without spin–orbit coupling unless their method names it.", "The starting structure is a measured one from the Crystallography Open Database, with 2 atoms in the primitive cell.", "A method without structure_from relaxed the crystal itself. Its time sums all of its runs on this crystal, with any search of magnetic orders. A method with structure_from starts from that ground state, whose runs its time leaves out, and so does one with relaxed_again_from, which then relaxes the crystal by its own method. Runs on elements and free atoms, which many crystals share, are mostly left out too. Machines differ, so like runs' times can differ severalfold. K-points are counted before symmetry."], "calculated": {"meta-GGAs": [{"method": "r²SCAN", "program": "our DFT code", "values": {"cohesive energy": 1.71}, "volume_above_measured_percent": -2.8, "vCPU_hours": 0.031, "longest_run": "Our DFT code, r²SCAN relaxation (2 atoms, 5,733 k-points, 4 steps): 13 s on 4 vCPUs (Intel Xeon)"}, {"method": "r²SCAN", "program": "VASP 6.6.1", "values": {"cohesive energy": 1.71}, "volume_above_measured_percent": -3.4}, {"method": "r²SCAN+rVV10", "program": "our DFT code", "values": {"cohesive energy": 1.82}, "volume_above_measured_percent": -3.3, "vCPU_hours": 0.094, "longest_run": "Our DFT code, r²SCAN+rVV10 relaxation (2 atoms, 5,733 k-points, 4 steps): 17 s on 16 vCPUs (AMD EPYC)"}]}}